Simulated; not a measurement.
{"formula": "Rb3DyHo2O6", "space_group": "C2/m", "property": "orbital make-up of the electronic states", "method": {"name": "r²SCAN, with Löwdin's projections of the states", "program": "our DFT code", "known_error": "In our tests on 61 crystals, our DFT code and VASP agreed within 0.05 eV on a centre and 1 point on a share nine times in ten, but another choice of orbitals often changes a share by 10 to 60% of itself, and typically moves a centre by 0.1 eV, or by 0.3 for an early metal's d and 0.7 for a metal's p."}, "notes": ["Our DFT code projects the states on free atoms' orbitals, made orthogonal by Löwdin's method, and our own script averages over energy, so counts and shares are approximate.", "A shell's centre is the mean energy of the middle 80% of its filled states, over all its element's atoms, and its marks are the means around their 10% and 90% points. Its count includes its share of the bonds, so a formally empty shell has one too.", "What a shell has below the lowest energy that is counted, as in the 2s bands of N, O and F, is left out, so its count can be short.", "Energies are from the valence-band top, and states are counted down to −12 eV, or −17 for Rb 4p. A shell may have gaps between its marks, so its centre is a mean and needn't be a level. Weight in a distant band can pull a mark far out, and the centre too.", "The shares of the highest filled and the lowest empty state are means over any states that are degenerate with them. Those within 0.3 eV can differ, since a flatter band nearby can outweigh that state.", "The d shells of Dy and Ho are wide enough to take in part of the neighbours' states, so their weight in the filled states can be too high.", "These states are calculated without spin–orbit coupling, which would split Rb 4p.", "The remaining notes are on the crystal's structure and ground state.", "Dy and Ho are calculated as trivalent, with their 4f electrons held in the core, so those moments and levels are left out. Their PAW files are pslibrary's, regenerated with an added f projector that was set by agreement with VASP.", "The gap in r²SCAN is usually too narrow, but the 4f levels that are left out, above all Pr's and Tb's, can really lie inside a wide gap, and make the real one narrower still."], "caution": "Some of these results are doubtful; see the notes after them.", "values": {"filled_shells": {"Rb 4p": {"electrons_per_atom": 5.9, "centre_eV": -10.0, "lower_mark_eV": -10.8, "upper_mark_eV": -9.6}, "Dy 5d": {"electrons_per_atom": 1.3, "centre_eV": -1.63, "lower_mark_eV": -2.5, "upper_mark_eV": -0.8}, "Ho 5d": {"electrons_per_atom": 1.3, "centre_eV": -1.62, "lower_mark_eV": -2.5, "upper_mark_eV": -0.8}, "O 2p": {"electrons_per_atom": 5.1, "centre_eV": -1.07, "lower_mark_eV": -2.1, "upper_mark_eV": -0.2}}, "shares_within_0.3_eV_of_the_valence_band_top_percent": {"O 2p": 95, "Ho 5d": 1, "the rest": 4}, "shares_within_0.3_eV_of_the_conduction_band_bottom_percent": {"Ho 5d": 30, "Dy 5d": 17, "O 2p": 5, "the rest": 48}, "shares_of_the_highest_filled_state_percent": {"O 2p": 98, "the rest": 2}, "shares_of_the_lowest_empty_state_percent": {"Ho 5d": 31, "Dy 5d": 17, "O 2p": 4, "the rest": 48}}, "structure": {"cell": {"a": 5.998, "b": 10.389, "c": 6.804, "beta": 107.09}, "sites": [["Rb", "2a", 0, 0, 0], ["Rb", "4g", 0, 0.3333, 0], ["Dy", "2d", 0, 0.5, 0.5], ["Ho", "4h", 0, 0.1667, 0.5], ["O", "4i", 0.2236, 0, 0.6752], ["O", "8j", 0.2258, 0.3326, 0.6752]], "relaxed_in": "r²SCAN", "starting_structure": "a calculated one from the Alexandria database"}, "ground_state": {"method": "r²SCAN", "program": "our DFT code", "energy_above_hull_meV_per_atom": 2, "magnetic_order_without_4f_moments": "none"}, "notes_on_the_results": {"notes": ["The highest energy at which Rb 4p holds most of the states is −9.36 eV, and the next band begins 6.55 eV above that.", "The rest of the states lies in shells that aren't named, such as most elements' outer s, or in no orbital, as between the atoms. At the conduction-band bottom it is so large that the named shells are a poor description. Most metals' empty p shells aren't projected on, so their neighbours' counts and shares take in part of that weight."]}, "run_times": {"this_property": ["Our DFT code, r²SCAN single point with density of states (12 atoms, 100 k-points, 1,089-point k-mesh for the density of states): 40 s on 16 vCPUs (Intel Xeon)."]}}